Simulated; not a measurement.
{"formula": "Y3BO6", "space_group": "Cmc2_1", "property": "effective masses", "method": {"name": "r²SCAN without spin–orbit coupling or phonons, as the bare bands' conductivity masses, averaged over each edge's carriers at 300 K", "program": "The DFT code and BoltzTraP2 26.3.1", "known_error": "In our tests against HSE06 with spin–orbit coupling, r²SCAN's mean masses were 8% off for the electrons of 12 semiconductors and 13% off for the holes of nine, which were mostly too light."}, "notes": ["A carrier's mass is the harmonic mean over directions.", "The distance to the next band is the least at one k-point, among the states within 0.1 eV of the edge.", "Coordinates of k are in the reciprocal axes of the conventional cell.", "The remaining notes are on the crystal's structure and ground state.", "The gap in r²SCAN is typically 20 to 30% too narrow, by our tests."], "structure": {"cell": {"a": 8.702, "b": 10.907, "c": 5.128}, "sites": [["Y", "4a", 0, 0.1056, 0], ["Y", "8b", 0.1909, 0.3914, 0.0447], ["B", "4a", 0, 0.3064, 0.5963], ["O", "4a", 0, 0.2946, 0.3039], ["O", "4a", 0, 0.4368, 0.6981], ["O", "8b", 0.1381, 0.2452, 0.7203], ["O", "8b", 0.1604, 0.0138, 0.2759]], "relaxed_in": "r²SCAN", "starting_structure": "a calculated one from the Alexandria database"}, "values": {"electron_mass_mₑ": 2.6, "electron_masses_by_direction_mₑ": {"along a": 1.5, "along c": 2.5, "along b": 10}, "electron_density_of_states_mass_mₑ": 7.6, "effective_density_of_conduction_states_at_300_K_per_cm3": 5.3e+20, "conduction_bottom_at": "near k = (0, 0.95, 0.22)", "distance_to_the_next_conduction_band_eV": 0.0, "hole_mass_mₑ": 1.7, "hole_masses_by_direction_mₑ": {"along c": 0.68, "along b": 5.3, "along a": 8.9}, "hole_density_of_states_mass_mₑ": 2.9, "effective_density_of_valence_states_at_300_K_per_cm3": 1.3e+20, "valence_top_at": "zone-boundary point k = (0, 1, 0)", "distance_to_the_next_valence_band_eV": 0.11}, "ground_state": {"method": "r²SCAN", "program": "dft", "energy_above_hull_meV_per_atom": 76, "magnetic_order": "none"}, "run_times": {"this_property": ["r²SCAN single point with band energies, 6 runs (20 atoms, 48 k-points): from 9 s (bands at 45 k-points) to 26 s (bands at 320 k-points) on 16 vCPUs (AMD EPYC), summing to 2.0 min.", "r²SCAN single point with band energies (20 atoms, 48 k-points, bands at 1 k-point): 10 s on 4 vCPUs (AMD EPYC).", "BoltzTraP2, band interpolation and Boltzmann transport (20 atoms, 5 bands, 700 irreducible k-points): 22 s on 4 vCPUs (AMD EPYC).", "Together these used 34 vCPU-minutes."]}}